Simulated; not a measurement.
{"formula": "BiInSe2", "space_group": "R3m", "property": "effective masses", "method": {"name": "r²SCAN+rVV10 without spin–orbit coupling or phonons, as the bare bands' conductivity masses, averaged over each edge's carriers at 300 K", "program": "The DFT code and BoltzTraP2 26.3.1", "known_error": "In our tests on two lead chalcogenides, of whose gaps spin–orbit coupling takes much, masses without it were about four times the measured ones or more."}, "notes": ["A carrier's mass is the harmonic mean over directions.", "The distance to the next band is the least at one k-point, among the states within 0.1 eV of the edge.", "Coordinates of k are in the reciprocal axes of the conventional cell.", "The remaining notes are on the crystal's structure and ground state.", "The ground state's two gaps alone don't show whether spin–orbit coupling has inverted the bands.", "Without spin–orbit coupling, the gap in r²SCAN+rVV10 of a compound of Pb, Bi or Po can be far wider than the real one, as it is in PbTe and Bi₂Te₃.", "With spin–orbit coupling a gap in r²SCAN+rVV10 is usually too narrow, unless the bands are inverted, so it needn't be nearer the real one than the gap without."], "caution": "Some of these results are doubtful; see the notes after them.", "structure": {"cell": {"a": 4.157, "c": 23.44}, "sites": [["Bi", "3a", 0, 0, 0], ["In", "3a", 0, 0, 0.1759], ["Se", "3a", 0, 0, 0.4023], ["Se", "3a", 0, 0, 0.5879]], "relaxed_in": "r²SCAN+rVV10", "starting_structure": "a calculated one from the Alexandria database"}, "values": {"electron_mass_mₑ": 0.25, "electron_masses_by_direction_mₑ": {"in the ab plane": 0.32, "along c": 0.18}, "electron_density_of_states_mass_mₑ": 0.62, "effective_density_of_conduction_states_at_300_K_per_cm3": 1.2e+19, "conduction_bottom_at": "near k = (0.03, 0.01, 0)", "distance_to_the_next_conduction_band_eV": 1.04, "hole_mass_mₑ": 0.26, "hole_masses_by_direction_mₑ": {"in the ab plane": 0.34, "along c": 0.18}, "hole_density_of_states_mass_mₑ": 0.55, "effective_density_of_valence_states_at_300_K_per_cm3": 1e+19, "valence_top_at": "near k = (0.03, 0.01, 0)", "distance_to_the_next_valence_band_eV": 1.62}, "ground_state": {"method": "r²SCAN+rVV10", "program": "dft", "energy_above_hull_meV_per_atom": 115, "magnetic_order": "none"}, "notes_on_the_results": {"notes": ["Spin–orbit coupling, which is left out, takes much of HSE06's gap, so the real masses may be far from these, and even several times lighter.", "Spin–orbit coupling may invert these bands, which would make these masses false.", "The remaining notes are on the crystal's structure and ground state.", "Another structure of this formula, one built by analogy with a form of TlBiSe₂, in space group R-3m, lies 26 meV per atom below the crystal."]}, "run_times": {"this_property": ["r²SCAN+rVV10 single point with band energies, 5 runs (4 atoms, 242 k-points): from 7 s (bands at 2 k-points) to 24 s (bands at 276 k-points) on 4 vCPUs (AMD EPYC), summing to 74 s.", "r²SCAN+rVV10 single point with band energies, 2 runs (4 atoms, 242 k-points, bands at 320 k-points): 10 s each on 16 vCPUs (AMD EPYC).", "BoltzTraP2, band interpolation and Boltzmann transport (4 atoms, 2 bands, 645 irreducible k-points): 33 s on 4 vCPUs (Intel Xeon).", "Together these used 12 vCPU-minutes."]}}